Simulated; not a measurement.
{"formula": "Ba2InPaO6", "space_group": "Fm-3m", "property": "phonon spectrum", "method": {"name": "harmonic phonons by finite displacements in r²SCAN", "program": "Our DFT code for the forces and phonopy 4.13 for the interpolation, with our own scripts for the force constants and sums", "known_error": "In our tests of r²SCAN, 11 of 136 crystals with a measured structure had an imaginary mode, and in 7 crystals whose lowest mode was at 20i to 73i cm⁻¹, VASP's lay within 9 cm⁻¹ of it."}, "notes": ["The force constants are from frozen waves at 8 distinct wavevectors, on a superlattice that is at least 24 Å across.", "The LO–TO splitting is from Born charges and ε∞ found by perturbation theory in our DFT code with r²SCAN.", "The zone's boundary is listed only where a wave doubles the cell.", "The dispersion's lines are in the reciprocal axes of the conventional cell, and run from Γ up to the wave that doubles the primitive cell. At ζ = 0 the longitudinal modes have their shift for that direction.", "A negative frequency is an imaginary one.", "The vibrations are calculated without spin–orbit coupling, which can shift them with such heavy atoms.", "The remaining notes are on the crystal's structure and ground state.", "Few compounds of Pa have been made, so a missing competing phase is likelier than usual.", "Where empty 5f levels set the gap, that in r²SCAN can be far narrower than a hybrid functional's, and we haven't tested it against measurement.", "With spin–orbit coupling a gap in r²SCAN is usually too narrow, so it needn't be nearer the real one than the gap without."], "caution": "Some of these results are doubtful; see the notes after them.", "values": {"has_imaginary_modes": true, "most_imaginary_frequency_cm-1": -116, "most_imaginary_at": "Γ", "highest_frequency_cm-1": 768, "optical_frequencies_at_gamma_cm-1": [-116, -116, -116, 72, 72, 72, 76, 76, 76, 178, 178, 178, 218, 218, 218, 224, 224, 224, 317, 317, 317, 442, 442, 561, 561, 561, 768], "frequencies_at_zone_boundary_cm-1": {"X": [-92, 60, 60, 61, 61, 63, 89, 89, 115, 118, 172, 172, 178, 203, 203, 207, 215, 215, 223, 223, 265, 265, 337, 358, 444, 557, 557, 564, 665, 745], "L": [59, 59, 66, 66, 74, 85, 86, 87, 87, 92, 92, 114, 151, 183, 193, 193, 202, 202, 269, 269, 270, 270, 332, 359, 489, 489, 525, 525, 710, 754]}, "dispersion_cm-1": {"(ζ, 0, 0)": {"ζ = 0": [-116, -116, -116, 0, 0, 0, 72, 72, 76, 76, 76, 116, 178, 178, 178, 218, 218, 221, 224, 224, 317, 317, 317, 329, 442, 442, 561, 561, 685, 768], "ζ = 1/2": [-105, 45, 45, 49, 49, 71, 72, 72, 84, 84, 88, 142, 181, 191, 191, 193, 218, 218, 225, 225, 298, 298, 328, 339, 443, 501, 559, 559, 677, 760], "ζ = 1": [-92, 60, 60, 61, 61, 63, 89, 89, 115, 118, 172, 172, 178, 203, 203, 207, 215, 215, 223, 223, 265, 265, 337, 358, 444, 557, 557, 564, 665, 745]}, "(ζ, ζ, 0)": {"ζ = 0": [-116, -116, -116, 0, 0, 0, 72, 72, 76, 76, 76, 116, 178, 178, 178, 218, 218, 221, 224, 224, 317, 317, 317, 329, 442, 442, 561, 561, 685, 768], "ζ = 1/2": [50, 55, 57, 61, 69, 74, 83, 88, 90, 92, 94, 139, 152, 180, 194, 200, 217, 226, 235, 238, 280, 289, 339, 342, 481, 489, 525, 559, 697, 753], "ζ = 1": [-92, 60, 60, 61, 61, 63, 89, 89, 115, 118, 172, 172, 178, 203, 203, 207, 215, 215, 223, 223, 265, 265, 337, 358, 444, 557, 557, 564, 665, 745]}, "(ζ, ζ, ζ)": {"ζ = 0": [-116, -116, -116, 0, 0, 0, 72, 72, 76, 76, 76, 116, 178, 178, 178, 218, 218, 221, 224, 224, 317, 317, 317, 329, 442, 442, 561, 561, 685, 768], "ζ = 1/4": [-80, -64, -64, 44, 44, 71, 72, 72, 83, 83, 83, 113, 160, 195, 195, 209, 212, 212, 227, 227, 305, 305, 324, 346, 461, 461, 548, 548, 696, 763], "ζ = 1/2": [59, 59, 66, 66, 74, 85, 86, 87, 87, 92, 92, 114, 151, 183, 193, 193, 202, 202, 269, 269, 270, 270, 332, 359, 489, 489, 525, 525, 710, 754]}}, "density_of_states": {"bin_width_cm-1": 40, "percent_of_modes": [1, 19, 12, 7, 7, 15, 7, 3, 7, 0, 0, 3, 2, 7, 0, 0, 0, 3, 3, 0], "percent_imaginary": 3.0}, "mean_frequency_cm-1": null, "zero_point_energy_meV_per_atom": null, "vibrational_entropy_J_per_K_mol_atoms": null, "isochoric_heat_capacity_J_per_K_mol_atoms": null}, "structure": {"cell": {"a": 8.638}, "sites": [["Ba", "8c", 0.25, 0.25, 0.25], ["In", "4a", 0, 0, 0], ["Pa", "4b", 0.5, 0.5, 0.5], ["O", "24e", 0.2499, 0, 0]], "relaxed_in": "r²SCAN", "starting_structure": "a calculated one from the Alexandria database"}, "ground_state": {"method": "r²SCAN", "program": "our DFT code", "energy_above_hull_meV_per_atom": 0, "magnetic_order": "none"}, "notes_on_the_results": {"notes": ["There are imaginary modes at 5 of the 8 wavevectors that were calculated. The lowest calculated mode is 116i cm⁻¹ at Γ. It has 100% of its kinetic energy on O. O moves furthest. So the crystal would distort at 0 K, unless zero-point motion prevents it. Heat can make such a structure stable, which harmonic phonons can't show.", "The optical frequencies at Γ are without the shift of the longitudinal modes, which takes none above the highest.", "The sums over the modes don't count as values, since they need every mode to be real. With every imaginary mode, which is 3.0% of all, taken as a real one of the same size, the sums over the zone give a mean frequency of 247 cm⁻¹, a zero-point energy of 45.8 meV per atom, and at 298 K an entropy of 30.4 and a heat capacity of 21.4 J/(K·mol of atoms). The lowest gap in the spectrum runs from 359 to 442 cm⁻¹."]}, "run_times": {"this_property": ["Our DFT code, r²SCAN single point, 13 runs: from 5 s (10 atoms, 4×4×4 k-mesh) to 18 s (20 atoms, 32 k-points) on 4 vCPUs (AMD EPYC), summing to 3.0 min.", "Our DFT code, r²SCAN single point, 25 runs (40 atoms, 16 k-points): 10 to 40 s each on 16 vCPUs, summing to 8.6 min.", "Our DFT code, r²SCAN DFPT permittivity and Born charges with their ground state (10 atoms, 4×4×4 k-mesh): 20 s on 4 vCPUs (AMD EPYC).", "phonopy, phonon spectrum and thermal properties from given force constants (10 atoms): 2 s on 4 vCPUs (AMD EPYC).", "phonopy, phonon density of states from given force constants (10 atoms): 3 s on 4 vCPUs (AMD EPYC).", "phonopy, phonon dispersion from given force constants (10 atoms): 2 s on 4 vCPUs (AMD EPYC).", "Together these used 2.5 vCPU-hours."]}}